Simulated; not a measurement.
{"formula": "WO3", "space_group": "P4/nmm", "property": "refractive index and optical absorption", "method": {"name": "r²SCAN by independent particles, moved to HSE06's gap, without excitons, local fields, phonons or spin–orbit coupling", "program": "dft", "known_error": "In our tests on 54 crystals with direct gaps over 1.2 eV, it missed the refractive index measured below the gap by 3% on average, while Abbe numbers were about a quarter too high, and absorption near the edge was often only half the measured."}, "notes": ["If p, d or f levels of W form a band edge, spin–orbit coupling mixes them, which can brighten a weak or forbidden transition, though not one that parity forbids, and can shrink the spread between polarisations.", "The onsets share the error of HSE06's gap. In our tests on 150 semiconductors to which it gave 1 to 4 eV, HSE06 missed the measured gap by 0.3 eV on average, and was up to about 1 eV too narrow in ionic ones.", "The remaining notes are on the crystal's structure and ground state.", "A real form can lie above another if it is made at high pressure or temperature. DFT can also misrank two forms, as r²SCAN puts rutile above anatase, and hcp Co above bcc."], "caution": "Some of these results are doubtful; see the notes after them.", "structure": {"origin_choice": 2, "cell": {"a": 5.301, "c": 3.969}, "sites": [["W", "2c", 0.25, 0.25, 0.0699], ["O", "2c", 0.25, 0.25, 0.5082], ["O", "4d", 0, 0, 0]], "relaxed_in": "r²SCAN", "starting_structure": "a calculated one from the Materials Project"}, "values": {"refractive_index_at_long_wavelengths": 2.33, "electronic_permittivity": 5.45, "refractive_index_at_589_nm": 2.52, "refractive_index_at_589_nm_by_polarisation": {"across c": 2.63, "along c": 2.27}, "birefringence_at_long_wavelengths": 0.221, "birefringence_at_589_nm": 0.364, "abbe_number": null, "onset_of_direct_absorption_at_1_per_μm_eV": 2.85, "onset_above_band_gap_eV": 1.11, "onset_of_direct_absorption_at_10_per_μm_eV": 2.95, "direct_absorption_at_589_nm_per_μm": 0.0081, "efficiency_of_an_ideal_solar_cell_0.5_μm_thick_by_direct_absorption_percent": 6.7}, "measured": ["Measured on WO3 (P21/c): electronic permittivity 5 (300 K).", "Measured on WO3 (P21/c): refractive index 2.3.", "Measured on WO3 (P21/c): refractive index 2.5 (single crystal, 298 K, mean of principal indices, modified Chaulnes method).", "Measured on WO3 (P21/c): size of the birefringence 0.42 (single crystal, 298 K, maximum birefringence, modified Chaulnes method)."], "ground_state": {"method": "r²SCAN", "program": "dft", "energy_above_hull_meV_per_atom": 10, "magnetic_order": "none"}, "notes_on_the_results": {"notes": ["Every transition is moved up by 0.80 eV, which makes the least direct gap 1.75 eV, as in HSE06. That is also its band gap, to within 0.02 eV.", "The transition across r²SCAN's least direct gap, at Γ, is forbidden or nearly so: its Kane energy 2|p|²/m is under 0.01 eV. The first transition at that point whose mean Kane energy is 1 eV or more lies 1.19 eV higher.", "Direct absorption that is under 1 per μm, but can still matter in a thick piece, begins at the least direct gap of 1.75 eV.", "Some polarisation reaches 1 per μm at 2.80 eV, and at 4.17 eV all of them do, a spread of 1.38 eV. By axis, it is first reached at 2.80 eV across c and 4.17 eV along c.", "Up to 9 eV, the mean ε₂, smoothed, has peaks of 3.2 at 3.2 eV, 7.2 at 5.3 eV and 7.9 at 6.3 eV.", "Light of 589 nm lies above the direct gap, so the index there is the real part of a complex one, which we haven't tested and which can change fast with the wavelength. The mean index rises by 0.1872 from 656 to 486 nm, for an Abbe number of 8.1, which doesn't count, since the crystal absorbs at or near those wavelengths.", "Sunlight (AM1.5G) offers 21.4 mA/cm² above the band gap of 1.74 eV, of which a film 500 nm thick on a mirror, with no reflection at its front, absorbs 5.2. With only the radiative loss of a perfect absorber with that gap, a film's efficiency would be 6.7%.", "The remaining notes are on the crystal's structure and ground state.", "The crystal lies 10 meV per atom above another structure of this formula, a measured one (COD 2106293) in space group P-1.", "At its size, the gap in r²SCAN is typically 20 to 40% too narrow, by our tests, and can be under half the real one."]}, "run_times": {"this_property": ["HSE06 single point with band energies (8 atoms, 175 k-points, bands at 4 k-points): 38 s on 16 vCPUs (AMD EPYC).", "r²SCAN single point with independent-particle optics, 2 runs (8 atoms, 300 k-points): 11 s (1 k-point for the optics, 21 empty bands) and 3.7 min (35 empty bands) on 4 vCPUs (Intel Xeon).", "Together these used 26 vCPU-minutes."]}}